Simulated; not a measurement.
{"formula": "ZrCo2Ga3", "space_group": "Cmcm", "property": "plasma frequency and Fermi velocity", "method": {"name": "r²SCAN", "program": "The DFT code and BoltzTraP2 26.3.1", "known_error": "In our tests on 28 metals, its plasma frequencies missed the measured ones by 13% in the median and were mostly too high, most of all in the magnets Fe and FeSn, at 1.7 and 2.6 times the measured."}, "notes": ["BoltzTraP2 interpolated the bands from 702 irreducible k-points. The sums over the Fermi surface are at 300 K, without spin–orbit coupling. The plasma frequency is Drude's, unscreened. All electrons are taken to have one mean free path λ, which isn't calculated. Correlations that make electrons heavier are left out.", "These are the figures of the magnetic order that is given, and can change much with that order.", "The remaining notes are on the crystal's structure and ground state.", "r²SCAN puts the magnetic metals Cr, Fe and Co too low in energy beside many of their compounds, so one that has been made can seem unstable, most of all where that element is among its competing phases."], "caution": "The crystal's structure or ground state is in some doubt; see the notes after the results.", "values": {"plasma_frequency_eV": 2.44, "rms_fermi_velocity_1e5_m_per_s": 2.64, "resistivity_times_mean_free_path_1e-16_ohm_m2": 23.9, "lowest_plasma_frequency_eV": 2.29, "highest_plasma_frequency_eV": 2.58, "resistivity_times_mean_free_path_along_best_axis_1e-16_ohm_m2": 20.8, "resistivity_times_mean_free_path_along_worst_axis_1e-16_ohm_m2": 27.2}, "structure": {"cell": {"a": 8.691, "b": 7.681, "c": 5.24}, "sites": [["Zr", "4c", 0, 0.1212, 0.25], ["Co", "8e", 0.2682, 0, 0], ["Ga", "4c", 0, 0.4932, 0.25], ["Ga", "8g", 0.1682, 0.7721, 0.25]], "relaxed_in": "r²SCAN", "starting_structure": "a calculated one from the Alexandria database"}, "ground_state": {"method": "r²SCAN", "program": "dft", "energy_above_hull_meV_per_atom": 91, "magnetic_order": "antiferromagnetic"}, "notes_on_the_results": {"notes": ["The plasma frequency is 2.58 eV along b, 2.43 along a and 2.29 along c, with a root mean square of 2.44. On their own k-mesh, these sums have 0.47 states per eV and atom at the Fermi level.", "The resistivity times λ is 20.8 × 10⁻¹⁶ Ω m² along b, 24.6 along c and 27.2 along a, with a harmonic mean of 23.9.", "The remaining notes are on the crystal's structure and ground state.", "DFT often gives a metal weak moments that the real one lacks, so this one's may not be real."]}, "run_times": {"this_property": ["r²SCAN single point with band energies, 8 runs (24 atoms, 288 k-points, spin-polarised): from 97 s (bands at 117 k-points) to 7.0 min (bands at 320 k-points) on 16 vCPUs (Intel Xeon), summing to 28 min.", "BoltzTraP2, band interpolation and Boltzmann transport, 4 runs (24 atoms, 24 bands): from 4 s (117 irreducible k-points) to 7 s (702 irreducible k-points) on 4 vCPUs (AMD EPYC), summing to 22 s.", "Together these used 7.6 vCPU-hours."]}}